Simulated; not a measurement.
{"formula": "AgCu(BF4)2", "space_group": "P-3m1", "property": "electronic permittivity and Born charges", "method": {"name": "HSE06 perturbation theory, with the ions held, on the structure from r²SCAN", "program": "dft", "known_error": "In our tests of HSE06 on 19 crystals without moments, the electronic permittivity was typically 2% from the measured one, and at worst 35% too low."}, "notes": ["The indices and the reflectance, at normal incidence, hold well below the gap and above the vibrations, and the polarisability is by Clausius and Mossotti's relation. A single permittivity is a mean over directions, and the single index and the reflectance follow from the mean electronic permittivity. The principal indices are listed lowest first, and the birefringence is their spread.", "Tensors have x along a and y in the plane of a and b, and a Born tensor is that of the atom at its site's listed position, with a row for each direction of the field. An element's sites are numbered in the structure's order.", "The remaining notes are on the crystal's structure and ground state.", "r²SCAN puts Cu's and Ag's filled d levels too high, so such a compound's gap is typically 1 to 2 eV too narrow, and can close."], "caution": "Some of these results are doubtful; see the notes after them.", "values": {"electronic_permittivity": 1.97, "refractive_index": 1.4, "principal_refractive_indices": [1.404, 1.406, 1.406], "birefringence": 0.002, "reflectance_below_the_gap": 0.028, "electronic_polarisability_Å3_per_formula_unit": 9.27, "electronic_permittivity_tensor": [[1.98, 0, 0], [0, 1.98, 0], [0, 0, 1.97]], "born_charges_e": [{"site": "Ag", "mean": 1.36, "tensor": [[1.33, 0, 0], [0, 1.33, 0], [0, 0, 1.42]]}, {"site": "Cu", "mean": 1.35, "tensor": [[1.19, 0, 0], [0, 1.19, 0], [0, 0, 1.67]]}, {"site": "B", "mean": 2.43, "tensor": [[2.6, 0, 0], [0, 2.6, 0], [0, 0, 2.08]]}, {"site": "F1", "mean": -0.89, "tensor": [[-0.76, 0, 0], [0, -0.76, 0], [0, 0, -1.16]]}, {"site": "F2", "mean": -0.96, "tensor": [[-1.29, 0.45, 0.26], [0.45, -0.77, -0.15], [0.22, -0.13, -0.82]]}]}, "structure": {"cell": {"a": 5.101, "c": 7.027}, "sites": [["Ag", "1a", 0, 0, 0], ["Cu", "1b", 0, 0, 0.5], ["B", "2d", "1/3", "2/3", 0.2135], ["F", "2d", "1/3", "2/3", 0.0163], ["F", "6i", 0.1833, 0.8167, 0.2811]], "relaxed_in": "r²SCAN", "starting_structure": "a calculated one from the Alexandria database"}, "ground_state": {"method": "r²SCAN", "program": "dft", "energy_above_hull_meV_per_atom": 65, "magnetic_order": "none"}, "notes_on_the_results": {"notes": ["Where the gap without exact exchange is narrow or closed, as it is here, HSE06's electronic permittivity can be far off.", "The structure's stability wasn't tested in HSE06. In r²SCAN a vibration at Γ is imaginary, at 42i cm⁻¹."]}, "run_times": {"this_property": ["HSE06 single point (12 atoms, 75 k-points): 12 s on 16 vCPUs (AMD EPYC).", "HSE06 DFPT permittivity and Born charges with their ground state (12 atoms, 75 k-points, further k-points of its own for the field's response): 80 s on 16 vCPUs (Intel Xeon).", "Together these used 25 vCPU-minutes."]}}